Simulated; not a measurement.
{"formula": "Ce2Ni2Sn", "space_group": "Immm", "property": "a calculation that gave no result", "of": {"calculation": "magnetocrystalline anisotropy", "settings": {"functional": "r2SCAN", "self-consistent": false}}, "method": {"name": "magnetocrystalline anisotropy, for the crystal as relaxed in r²SCAN", "program": "dft"}, "notes": ["The remaining notes are on the crystal's structure and ground state.", "A real form can lie above another if it is made at high pressure or temperature. DFT can also misrank two forms, as r²SCAN puts rutile above anatase, and hcp Co above bcc.", "r²SCAN leaves the 4f electron of trivalent Ce at the Fermi level, which can make an insulator a metal. A partly filled 4f shell has several states in r²SCAN, and a calculation can end in one that is up to 0.1 eV per atom above the lowest.", "r²SCAN can give a metal moments that are too large, or that the real one lacks, and can choose the wrong order."], "caution": "The crystal's structure or ground state is in some doubt; see the notes after the results.", "structure": {"cell": {"a": 4.349, "b": 5.735, "c": 8.469}, "sites": [["Ce", "4i", 0, 0, 0.3], ["Ni", "4g", 0, 0.2863, 0], ["Sn", "2b", 0, 0.5, 0.5]], "relaxed_in": "r²SCAN", "starting_structure": "a calculated one from the Materials Project"}, "ground_state": {"method": "r²SCAN", "program": "dft", "energy_above_hull_meV_per_atom": 53, "magnetic_order": "ferromagnetic"}, "notes_on_the_results": {"notes": ["The anisotropy is not settled, since the spins' response to spin–orbit coupling could not be solved.", "The remaining notes are on the crystal's structure and ground state.", "Another structure of this formula, one built by analogy with a form of Pu₂Ni₂Sn, in space group P4/mbm, lies 27 meV per atom below the crystal."]}, "run_times": {"this_calculation": ["r²SCAN single point with force-theorem magnetic anisotropy, stopped by an error (5 atoms, 432 k-points, spin-polarised): 49 s on 16 vCPUs (AMD EPYC)."]}}